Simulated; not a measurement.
{"formula": "Ca2GaNbO6", "space_group": "C2/m", "property": "electronic permittivity and Born charges", "method": {"name": "HSE06 perturbation theory, with the ions held, on the structure from r²SCAN", "program": "dft", "known_error": "In our tests of HSE06 on 19 crystals without moments, the electronic permittivity was typically 2% from the measured one, and at worst 35% too low."}, "notes": ["The indices and the reflectance, at normal incidence, hold well below the gap and above the vibrations, and the polarisability is by Clausius and Mossotti's relation. A single permittivity is a mean over directions, and the single index and the reflectance follow from the mean electronic permittivity. The principal indices are listed lowest first, and the birefringence is their spread.", "Tensors have x along a and y in the plane of a and b, and a Born tensor is that of the atom at its site's listed position, with a row for each direction of the field. An element's sites are numbered in the structure's order.", "The structure's stability wasn't tested in HSE06.", "The remaining notes are on the crystal's structure and ground state.", "In a wide-gap oxide of Ti, V, Nb, Ta, Mo or W, the gap in r²SCAN is typically 0 to 15% below the measured edge of absorption, by our tests."], "structure": {"cell": {"a": 9.423, "b": 5.478, "c": 5.475, "beta": 125.27}, "sites": [["Ca", "4i", 0.2511, 0, 0.7659], ["Ga", "2a", 0, 0, 0], ["Nb", "2d", 0, 0.5, 0.5], ["O", "4i", 0.2507, 0, 0.3411], ["O", "8j", 0.0492, 0.2491, 0.7998]], "relaxed_in": "r²SCAN", "starting_structure": "a calculated one from the Alexandria database"}, "values": {"electronic_permittivity": 4.16, "refractive_index": 2.04, "principal_refractive_indices": [2.031, 2.037, 2.049], "birefringence": 0.018, "reflectance_below_the_gap": 0.117, "electronic_polarisability_Å3_per_formula_unit": 14.1, "electronic_permittivity_tensor": [[4.15, 0, 0.01], [0, 4.13, 0], [0.01, 0, 4.2]], "born_charges_e": [{"site": "Ca", "mean": 2.46, "tensor": [[2.41, 0, -0.19], [0, 2.46, 0], [0.03, 0, 2.51]]}, {"site": "Ga", "mean": 4.14, "tensor": [[4.19, 0, 0.52], [0, 4.14, 0], [-0.49, 0, 4.1]]}, {"site": "Nb", "mean": 6.52, "tensor": [[6.46, 0, -0.23], [0, 6.35, 0], [0.4, 0, 6.75]]}, {"site": "O1", "mean": -2.6, "tensor": [[-3.76, 0, -0.77], [0, -1.73, 0], [-0.83, 0, -2.31]]}, {"site": "O2", "mean": -2.6, "tensor": [[-1.99, -0.46, 0.41], [-0.4, -2.99, 1.1], [0.42, 0.97, -2.81]]}]}, "ground_state": {"method": "r²SCAN", "program": "dft", "energy_above_hull_meV_per_atom": 18, "magnetic_order": "none"}, "run_times": {"this_property": ["HSE06 single point (10 atoms, 24 k-points): 6 s on 16 vCPUs (AMD EPYC).", "HSE06 DFPT permittivity and Born charges with their ground state (10 atoms, 24 k-points, further k-points of its own for the field's response): 31 s on 16 vCPUs (AMD EPYC).", "Together these used 9.9 vCPU-minutes."]}}